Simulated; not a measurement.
{"series": "an adatom's exchange into the top layer, as the strain changes (dopant: Te; crystal: Si; face: (001)-2×1; cover: none)", "what_changes": "the strain", "about": "These values are gathered from the members' own records, and the series may have further members that aren't given here. A pair of members is compared in the methods that have both. The methods disagree on it if two put it in opposite orders, each by more than any stated margin, and it's otherwise too close to tell if one is within that margin. Signs are counted likewise. A percentage is null where the mean size is within the margin. Agreement between methods doesn't show that they're right.", "quantities": [{"quantity": "the barrier from the lowest earlier minimum on the surface to the saddle, in eV", "methods_and_checks": ["Plane-wave PAW DFT on slabs in the DFT code, with no zero-point terms. A learned potential proposed the structures, r²SCAN+rVV10 converged them, and any other method is a single point on those. This sort of step hasn't been checked against measurements. Where 17 of our saddles' energies from the gas were set against experiments, mostly for small molecules on silicon and metals, r²SCAN+rVV10 was off by 0.38 eV on average (70% of their mean size), and too low in 16. On the same structures the error was 0.30 eV (55%) in rev-vdW-DF2, 0.28 eV (51%) in RPBE. RPBE has no dispersion term, so can put a state that dispersion binds, as it does a large adsorbed molecule, far too high. The methods' agreement is therefore also counted without it."], "members": [{"member": "strained by −3.0% in its plane", "note": "Its own record lists a doubt. ", "r²SCAN+rVV10": 1.82, "HSE06-D3(BJ)": 1.78, "rev-vdW-DF2": 1.52, "RPBE": 1.66}, {"member": "strained by −1.5% in its plane", "note": "Its own record lists a doubt. ", "r²SCAN+rVV10": 1.93, "HSE06-D3(BJ)": 1.99, "rev-vdW-DF2": 1.64, "RPBE": 1.73}, {"member": "none", "note": "Its own record lists a doubt. ", "r²SCAN+rVV10": 1.96, "HSE06-D3(BJ)": 1.8, "rev-vdW-DF2": 1.76, "RPBE": 1.99}, {"member": "strained by +1.5% in its plane", "note": "Its value was withheld."}, {"member": "strained by +3.0% in its plane", "note": "Its own record lists a doubt. In one of its states a bare dimer is flat, and the methods disagree on what that costs. ", "r²SCAN+rVV10": 1.9, "HSE06-D3(BJ)": 1.88, "rev-vdW-DF2": 1.85, "RPBE": 2.08}], "agreement": {"margin": 0.03, "all methods but RPBE": {"on_each_member's_sign": {"agree": 4, "disagree": 0}, "on_each_pair's_order": {"agree": 2, "disagree": 3, "too_close_to_tell": 1}}, "all methods": {"on_each_member's_sign": {"agree": 4, "disagree": 0}, "on_each_pair's_order": {"agree": 2, "disagree": 3, "too_close_to_tell": 1}}, "HSE06-D3(BJ) against r²SCAN+rVV10": {"on_each_member's_sign": {"agree": 4, "disagree": 0}, "on_each_pair's_order": {"agree": 2, "disagree": 1, "too_close_to_tell": 3}, "mean_difference": -0.04, "mean_absolute_difference_as_percent_of_the_mean_size": 3.7, "mean_absolute_difference_in_changes_between_members_as_percent_of_their_mean_size": 151.1}, "rev-vdW-DF2 against r²SCAN+rVV10": {"on_each_member's_sign": {"agree": 4, "disagree": 0}, "on_each_pair's_order": {"agree": 3, "disagree": 1, "too_close_to_tell": 2}, "mean_difference": -0.21, "mean_absolute_difference_as_percent_of_the_mean_size": 11.0, "mean_absolute_difference_in_changes_between_members_as_percent_of_their_mean_size": 186.7}, "RPBE against r²SCAN+rVV10": {"on_each_member's_sign": {"agree": 4, "disagree": 0}, "on_each_pair's_order": {"agree": 3, "disagree": 1, "too_close_to_tell": 2}, "mean_difference": -0.0375, "mean_absolute_difference_as_percent_of_the_mean_size": 7.5, "mean_absolute_difference_in_changes_between_members_as_percent_of_their_mean_size": 295.6}}}, {"quantity": "the largest rise on the whole way from the reactants to the products, any desorption included, in eV", "methods_and_checks": ["Plane-wave PAW DFT on slabs in the DFT code, with no zero-point terms. A learned potential proposed the structures, r²SCAN+rVV10 converged them, and any other method is a single point on those. This sort of step hasn't been checked against measurements. Where 17 of our saddles' energies from the gas were set against experiments, mostly for small molecules on silicon and metals, r²SCAN+rVV10 was off by 0.38 eV on average (70% of their mean size), and too low in 16. On the same structures the error was 0.30 eV (55%) in rev-vdW-DF2, 0.28 eV (51%) in RPBE. RPBE has no dispersion term, so can put a state that dispersion binds, as it does a large adsorbed molecule, far too high. The methods' agreement is therefore also counted without it."], "members": [{"member": "strained by −3.0% in its plane", "note": "Its own record lists a doubt. ", "r²SCAN+rVV10": 1.82, "HSE06-D3(BJ)": 1.78, "rev-vdW-DF2": 1.52, "RPBE": 1.66}, {"member": "strained by −1.5% in its plane", "note": "Its own record lists a doubt. ", "r²SCAN+rVV10": 1.93, "HSE06-D3(BJ)": 1.99, "rev-vdW-DF2": 1.64, "RPBE": 1.73}, {"member": "none", "note": "Its own record lists a doubt. ", "r²SCAN+rVV10": 1.96, "HSE06-D3(BJ)": 1.8, "rev-vdW-DF2": 1.76, "RPBE": 1.99}, {"member": "strained by +1.5% in its plane", "note": "Its value was withheld."}, {"member": "strained by +3.0% in its plane", "note": "Its own record lists a doubt. In one of its states a bare dimer is flat, and the methods disagree on what that costs. ", "r²SCAN+rVV10": 1.9, "HSE06-D3(BJ)": 1.88, "rev-vdW-DF2": 1.85, "RPBE": 2.08}], "agreement": {"margin": 0.03, "all methods but RPBE": {"on_each_member's_sign": {"agree": 4, "disagree": 0}, "on_each_pair's_order": {"agree": 2, "disagree": 3, "too_close_to_tell": 1}}, "all methods": {"on_each_member's_sign": {"agree": 4, "disagree": 0}, "on_each_pair's_order": {"agree": 2, "disagree": 3, "too_close_to_tell": 1}}, "HSE06-D3(BJ) against r²SCAN+rVV10": {"on_each_member's_sign": {"agree": 4, "disagree": 0}, "on_each_pair's_order": {"agree": 2, "disagree": 1, "too_close_to_tell": 3}, "mean_difference": -0.04, "mean_absolute_difference_as_percent_of_the_mean_size": 3.7, "mean_absolute_difference_in_changes_between_members_as_percent_of_their_mean_size": 151.1}, "rev-vdW-DF2 against r²SCAN+rVV10": {"on_each_member's_sign": {"agree": 4, "disagree": 0}, "on_each_pair's_order": {"agree": 3, "disagree": 1, "too_close_to_tell": 2}, "mean_difference": -0.21, "mean_absolute_difference_as_percent_of_the_mean_size": 11.0, "mean_absolute_difference_in_changes_between_members_as_percent_of_their_mean_size": 186.7}, "RPBE against r²SCAN+rVV10": {"on_each_member's_sign": {"agree": 4, "disagree": 0}, "on_each_pair's_order": {"agree": 3, "disagree": 1, "too_close_to_tell": 2}, "mean_difference": -0.0375, "mean_absolute_difference_as_percent_of_the_mean_size": 7.5, "mean_absolute_difference_in_changes_between_members_as_percent_of_their_mean_size": 295.6}}}, {"quantity": "the reaction energy, in eV", "methods_and_checks": ["Plane-wave PAW DFT on slabs in the DFT code, with no zero-point terms. A learned potential proposed the structures, r²SCAN+rVV10 converged them, and any other method is a single point on those. This sort of step hasn't been checked against measurements. Where 17 of our saddles' energies from the gas were set against experiments, mostly for small molecules on silicon and metals, r²SCAN+rVV10 was off by 0.38 eV on average (70% of their mean size), and too low in 16. On the same structures the error was 0.30 eV (55%) in rev-vdW-DF2, 0.28 eV (51%) in RPBE. RPBE has no dispersion term, so can put a state that dispersion binds, as it does a large adsorbed molecule, far too high. The methods' agreement is therefore also counted without it."], "members": [{"member": "strained by −3.0% in its plane", "note": "Its own record lists a doubt. ", "r²SCAN+rVV10": 0.26, "HSE06-D3(BJ)": 0.19, "rev-vdW-DF2": 0.16, "RPBE": 0.33}, {"member": "strained by −1.5% in its plane", "note": "Its own record lists a doubt. ", "r²SCAN+rVV10": 0.34, "HSE06-D3(BJ)": 0.29, "rev-vdW-DF2": 0.25, "RPBE": 0.42}, {"member": "none", "note": "Its own record lists a doubt. ", "r²SCAN+rVV10": 0.42, "HSE06-D3(BJ)": 0.4, "rev-vdW-DF2": 0.32, "RPBE": 0.47}, {"member": "strained by +1.5% in its plane", "note": "Its own record lists a doubt. In one of its states a bare dimer is flat, and the methods disagree on what that costs. ", "r²SCAN+rVV10": 0.44, "HSE06-D3(BJ)": 0.48, "rev-vdW-DF2": 0.5, "RPBE": 0.62}, {"member": "strained by +3.0% in its plane", "note": "Its own record lists a doubt. In one of its states a bare dimer is flat, and the methods disagree on what that costs. ", "r²SCAN+rVV10": 0.34, "HSE06-D3(BJ)": 0.41, "rev-vdW-DF2": 0.46, "RPBE": 0.62}], "agreement": {"margin": 0.03, "all methods but RPBE": {"on_each_member's_sign": {"agree": 5, "disagree": 0}, "on_each_pair's_order": {"agree": 7, "disagree": 1, "too_close_to_tell": 2}}, "all methods": {"on_each_member's_sign": {"agree": 5, "disagree": 0}, "on_each_pair's_order": {"agree": 6, "disagree": 1, "too_close_to_tell": 3}}, "HSE06-D3(BJ) against r²SCAN+rVV10": {"on_each_member's_sign": {"agree": 5, "disagree": 0}, "on_each_pair's_order": {"agree": 7, "disagree": 0, "too_close_to_tell": 3}, "mean_difference": -0.006, "mean_absolute_difference_as_percent_of_the_mean_size": 13.9, "mean_absolute_difference_in_changes_between_members_as_percent_of_their_mean_size": 84.1}, "rev-vdW-DF2 against r²SCAN+rVV10": {"on_each_member's_sign": {"agree": 5, "disagree": 0}, "on_each_pair's_order": {"agree": 7, "disagree": 1, "too_close_to_tell": 2}, "mean_difference": -0.022, "mean_absolute_difference_as_percent_of_the_mean_size": 26.1, "mean_absolute_difference_in_changes_between_members_as_percent_of_their_mean_size": 136.4}, "RPBE against r²SCAN+rVV10": {"on_each_member's_sign": {"agree": 5, "disagree": 0}, "on_each_pair's_order": {"agree": 6, "disagree": 1, "too_close_to_tell": 3}, "mean_difference": 0.132, "mean_absolute_difference_as_percent_of_the_mean_size": 36.7, "mean_absolute_difference_in_changes_between_members_as_percent_of_their_mean_size": 129.5}}}]}